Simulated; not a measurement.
{"formula": "Sr5In4", "space_group": "C2/m", "property": "relaxed structure and formation energy", "method": {"name": "r²SCAN", "program": "dft", "known_error": "On alloys and other crystals with few anions or none in our tests, it missed measured formation enthalpies by 0.05 eV per atom and volumes by 1.5% on average. Its competing phases and elements may have used any of our builds. Put on one zero, their energies agreed within 0.13 meV per atom in nine of ten, but about one magnetic run in fifty ended in another state."}, "notes": ["A learned potential took the relaxation's first steps, and DFT finished it. No distortion of lower symmetry was looked for, except any that an order of spins or orbitals brings, so the crystal may be unstable against one.", "The hull is built from a list of measured and predicted phases of these elements, in the same method. Most of those were relaxed by a learned potential and then loosely by DFT, which in a few left the potential's cell as it was.", "The states at the Fermi level are averaged over about 0.1 eV.", "A label such as Sr1 counts that element's sites, in the structure's order.", "The formation energy is relative to fcc Sr (ferromagnetic in r²SCAN, unlike the real metal; the moments lower that metal by about 8 meV per Sr atom) and tetragonal In.", "Our list of phases has no other structure of this formula, so none was compared."], "structure": {"cell": {"a": 11.989, "b": 5.211, "c": 11.819, "beta": 113.89}, "sites": [["Sr", "2a", 0, 0, 0], ["Sr", "4i", 0.1036, 0, 0.3981], ["Sr", "4i", 0.2493, 0, 0.8284], ["In", "4i", 0.3884, 0, 0.3819], ["In", "4i", 0.4435, 0, 0.1649]], "relaxed_in": "r²SCAN", "before_relaxation": {"source": "a calculated one from the Alexandria database", "space_group": "C2/m", "cell": {"a": 12.071, "b": 5.208, "c": 11.841, "beta": 113.9}, "sites": [["Sr", "2a", 0, 0, 0], ["Sr", "4i", 0.1038, 0, 0.3978], ["Sr", "4i", 0.2488, 0, 0.8275], ["In", "4i", 0.387, 0, 0.3828], ["In", "4i", 0.4436, 0, 0.1628]]}}, "values": {"formation_energy_eV_per_atom": -0.485, "energy_above_hull_meV_per_atom": 35, "cohesive_energy_eV_per_atom": 2.55, "band_gap_eV": 0.0, "states_at_fermi_level_per_eV_per_atom": 0.72, "unenhanced_sommerfeld_coefficient_mJ_per_K2_per_mol_of_atoms": 1.69, "density_g_per_cm3": 4.41, "volume_Å3_per_atom": 37.5, "magnetic_order": "none", "dimensions_of_bonding": 3, "is_polar": false, "nearest_neighbours_Å": {"In–In": 2.9, "Sr–In": 3.48}, "neighbours": {"Sr1": "4 In at 3.48 Å and 8 Sr (4 at 3.87, 2 at 4.24 and 2 at 4.35 Å)", "Sr2": "7 In at 3.50 to 3.71 Å and 5 Sr at 3.99 to 4.35 Å", "Sr3": "6 In at 3.50 to 3.71 Å and 4 Sr (2 at 3.87, 1 at 3.99 and 1 at 4.24 Å)", "In1": "2 In at 2.90 and 2.98 Å (113° apart) and 7 Sr at 3.50 to 3.65 Å", "In2": "1 In at 2.90 Å and 8 Sr at 3.48 to 3.71 Å"}, "lowest_mixture_of_other_formulas": [{"formula": "Sr3In2", "space_group": "C2/c", "share_of_atoms": 0.556, "formation_energy_eV_per_atom": -0.484, "structure_is_by_analogy": true}, {"formula": "SrIn", "space_group": "Fdd2", "share_of_atoms": 0.444, "formation_energy_eV_per_atom": -0.564, "structure_is_from": "the Materials Project"}], "energy_above_that_mixture_meV_per_atom": 35}, "notes_on_the_results": {"notes": ["The relaxed crystal is itself among the listed phases, one from Alexandria.", "No moments survive from a start with parallel spins. The first, coarse run had moments, which died in the relaxation."]}, "run_times": {"relaxation_and_ground_state": ["The learned potential PET-MAD, first guess at the structure, which DFT may not use (9 atoms): 12 s on 4 vCPUs (AMD EPYC).", "r²SCAN single point, 2 runs (9 atoms): 21 s (120 k-points, light settings) and 28 s (30 k-points, spin-polarised) on 4 vCPUs (AMD EPYC).", "r²SCAN single point (9 atoms, 120 k-points, spin-polarised, light settings): 11 s on 16 vCPUs (AMD EPYC).", "r²SCAN relaxation, 3 runs (9 atoms): from 17 s (288 k-points, 3 steps) to 37 s (120 k-points, spin-polarised, 6 steps) on 16 vCPUs (AMD EPYC), summing to 90 s.", "r²SCAN single point with band energies (9 atoms, 128 k-points, bands at 218 k-points): 17 s on 16 vCPUs (AMD EPYC).", "Together these used 36 vCPU-minutes."]}}